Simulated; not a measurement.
{"formula": "KLaSe4", "space_group": "P4/nbm", "property": "electric field gradients and quadrupole couplings", "method": {"name": "r²SCAN+rVV10", "program": "dft", "known_error": "In our tests on 74 crystals, 83 quadrupole couplings of various elements lay typically 10% from the measured ones, and within 25% four times in five, though small ones can be far off."}, "notes": ["The gradients are for atoms at rest. Vzz is the tensor's principal value of largest size. A coupling is the size of eQVzz/h, for the isotope's tabulated quadrupole moment Q (Stone, IAEA, INDC(NDS)-0833, 2021).", "The remaining notes are on the crystal's structure and ground state.", "The gap in r²SCAN+rVV10 is typically 20 to 30% too narrow, by our tests."], "structure": {"origin_choice": 2, "cell": {"a": 6.412, "c": 8.3}, "sites": [["K", "2a", 0.25, 0.25, 0], ["La", "2b", 0.25, 0.25, 0.5], ["Se", "8m", 0.118, 0.882, 0.2787]], "relaxed_in": "r²SCAN+rVV10", "starting_structure": "a calculated one, made by putting other elements into a structure from the Materials Project or the Crystallography Open Database and relaxing it with the learned potential PET-OMat"}, "values": {"sites": {"K": {"Vzz_1e21_V_per_m2": -0.59, "asymmetry": 0.0, "isotope": "39K", "quadrupole_coupling_size_MHz": 0.868, "highest_NQR_line_MHz": 0.434}, "La": {"Vzz_1e21_V_per_m2": 1.42, "asymmetry": 0.0, "Vzz_axis": "along c", "isotope": "139La", "quadrupole_coupling_size_MHz": 7.06, "highest_NQR_line_MHz": 1.51}, "Se": {"Vzz_1e21_V_per_m2": 55.5, "asymmetry": 0.06}}}, "ground_state": {"method": "r²SCAN+rVV10", "program": "dft", "energy_above_hull_meV_per_atom": 5, "magnetic_order": "none"}, "run_times": {"this_property": ["r²SCAN+rVV10 single point with electric field gradients (12 atoms, 108 k-points): 22 s on 4 vCPUs (Intel Xeon)."]}}